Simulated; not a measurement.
{"formula": "C13H10CrO5S", "space_group": "P-1", "property": "effective masses", "method": {"name": "r²SCAN+rVV10 without spin–orbit coupling or phonons, as the bare bands' conductivity masses, averaged over each edge's carriers at 300 K", "program": "The DFT code and BoltzTraP2 26.3.1"}, "notes": ["A carrier's mass is the harmonic mean over directions.", "The distance to the next band is the least at one k-point, among the states within 0.1 eV of the edge.", "A density-of-states mass gives the effective density of states at 300 K, and can lie under the conductivity mass where a band isn't parabolic.", "Values are capped at 50 mₑ. A heavier mass is only rough, and the interpolation's noise can make it far too light.", "Coordinates of k are in the reciprocal axes of the conventional cell."], "caution": "The crystal's structure or ground state is in some doubt; see the notes after the results.", "values": {"electron_mass_mₑ": 11, "electron_masses_by_direction_mₑ": {"at 7° from a": 4.5, "at 11° from [01−1]": 21, "at 10° from [1−1−1]": "over 50"}, "electron_density_of_states_mass_mₑ": 8.7, "effective_density_of_conduction_states_at_300_K_per_cm3": 6.4e+20, "conduction_bottom_at": "zone-boundary point k = (0, 0.5, 0.5)", "distance_to_the_next_conduction_band_eV": 0.15, "hole_mass_mₑ": "over 50", "hole_masses_by_direction_mₑ": {"at 6° from c": "over 50", "at 7° from the normal to the ac plane": "over 50", "at 15° from the normal to the bc plane": "over 50"}, "hole_density_of_states_mass_mₑ": 20, "effective_density_of_valence_states_at_300_K_per_cm3": 2.2e+21, "valence_top_at": "zone-boundary point k = (0.5, 0.5, 0.5)", "distance_to_the_next_valence_band_eV": 0.03}, "structure": {"cell": {"a": 7.325, "b": 9.429, "c": 10.589, "alpha": 70.89, "beta": 73.57, "gamma": 77.42}, "sites": [["Cr", "2i", 0.1668, 0.2994, 0.2375], ["H", "2i", 0.0277, 0.0759, 0.0723], ["H", "2i", 0.0895, 0.1941, 0.6734], ["H", "2i", 0.174, 0.8964, 0.1066], ["H", "2i", 0.2418, 0.9435, 0.6402], ["H", "2i", 0.2826, 0.0668, 0.018], ["H", "2i", 0.2655, 0.3446, 0.7386], ["H", "2i", 0.3111, 0.4305, 0.4337], ["H", "2i", 0.3986, 0.7516, 0.2363], ["H", "2i", 0.4816, 0.4873, 0.2742], ["H", "2i", 0.4413, 0.5805, 0.5677], ["C", "2i", 0.0038, 0.6943, 0.5945], ["C", "2i", 0.0402, 0.659, 0.8444], ["C", "2i", 0.1582, 0.4999, 0.218], ["C", "2i", 0.1641, 0.0163, 0.0968], ["C", "2i", 0.2341, 0.1502, 0.6868], ["C", "2i", 0.3189, 0.0098, 0.6685], ["C", "2i", 0.334, 0.2354, 0.7231], ["C", "2i", 0.3452, 0.3298, 0.0674], ["C", "2i", 0.4021, 0.2039, 0.3161], ["C", "2i", 0.3974, 0.961, 0.2765], ["C", "2i", 0.459, 0.4099, 0.3775], ["C", "2i", 0.4792, 0.8185, 0.2611], ["C", "2i", 0.4957, 0.0499, 0.3103], ["O", "2i", 0.1123, 0.6716, 0.4976], ["O", "2i", 0.1383, 0.6291, 0.2057], ["O", "2i", 0.1686, 0.6371, 0.8945], ["O", "2i", 0.4586, 0.354, 0.9654], ["O", "2i", 0.5049, 0.2573, 0.3689], ["S", "2i", 0.1613, 0.0403, 0.2602]], "relaxed_in": "r²SCAN+rVV10", "starting_structure": "a measured one from the Crystallography Open Database"}, "ground_state": {"method": "r²SCAN+rVV10", "program": "dft", "energy_above_hull_meV_per_atom": 351, "magnetic_order": "none"}, "notes_on_the_results": {"notes": ["Electrons, whose edge lies at the zone-boundary point k = (0, 0.5, 0.5): 4.47 mₑ at 7° from a, 21.0 at 11° from [01−1] and 280 at 10° from [1−1−1], with a harmonic mean of 10.9. Their density-of-states mass, with all bands and valleys, is 8.70 mₑ. At the edge's own wavevector, the next band lies 0.20 eV higher. Among the states within 0.1 eV of the edge, that vertical distance falls to about 0.15 eV.", "The valence band comes within 0.02 eV of its top at the zone-boundary point k = (0, 0.5, 0.5) too.", "Holes, whose edge lies at the zone-boundary point k = (0.5, 0.5, 0.5): 180 mₑ at 6° from c, 240 at 7° from the normal to the ac plane and 1100 at 15° from the normal to the bc plane, with a harmonic mean of 280. Their band comes within 0.02 eV of that edge at the zone-boundary point k = (0, 0.5, 0.5), where the gap counts as direct. Their density-of-states mass, with all bands and valleys, is 19.8 mₑ. At the edge's own wavevector, the next band lies 0.06 eV lower. Among the states within 0.1 eV of the edge, that vertical distance falls to about 0.03 eV.", "The remaining notes are on the crystal's structure and ground state.", "Its volume ends 9% smaller than in the measured structure from which it began. The calculation leaves out thermal and zero-point expansion.", "In our tests on crystals of molecules, so narrow a gap in r²SCAN+rVV10 was typically 25 to 40% narrower than HSE06's."], "on_the_method": {"known_error": "We have no test on crystals of molecules or on bands as narrow as its electrons' and holes', whose masses depend strongly on the functional, and whose real carriers often hop as small polarons."}}, "run_times": {"this_property": ["r²SCAN+rVV10 single point with band energies, 5 runs (60 atoms, 18 k-points): from 16 s (bands at 1 k-point) to 2.7 min (bands at 320 k-points) on 16 vCPUs (Intel Xeon), summing to 7.0 min.", "BoltzTraP2, band interpolation and Boltzmann transport (60 atoms, 7 bands, 163 irreducible k-points): 4 s on 4 vCPUs (AMD EPYC).", "Together these used 1.9 vCPU-hours."]}}